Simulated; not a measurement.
{"formula": "Ti2NbGa", "space_group": "Cmcm", "property": "Bader charges", "method": {"name": "r²SCAN, with Bader's analysis of the density", "program": "our DFT code", "known_error": "In our tests on over 100 crystals, our DFT code's and VASP's mean charges of an element differed by 0.01 e in the median, and by about 0.3 e at most, in perchlorates, where our DFT code's match a calculation with all the electrons."}, "notes": ["A Bader charge is not an oxidation state: in a salt it's usually smaller, and in an alloy it also counts how the atoms share the space.", "Our own script averages the atoms' charges, and gives any maximum of the density on a bond between two like atoms of a non-metal or metalloid to those atoms.", "Electrons between the atoms, as in an electride, count as an atom's unless the density has a maximum there."], "structure": {"cell": {"a": 6.038, "b": 9.35, "c": 4.639}, "sites": [["Ti", "8g", 0.2348, 0.1003, 0.25], ["Nb", "4c", 0, 0.3648, 0.25], ["Ga", "4c", 0, 0.8378, 0.25]], "relaxed_in": "r²SCAN", "starting_structure": "a calculated one, made by putting other elements into a structure from the Materials Project or the Crystallography Open Database and relaxing it with the learned potential PET-OMat"}, "values": {"mean_charges_e": {"Ti": 0.92, "Nb": -0.44, "Ga": -1.41}, "mean_basin_volumes_Å3": {"Ti": 12.0, "Nb": 20.5, "Ga": 21.0}}, "ground_state": {"method": "r²SCAN", "program": "our DFT code", "energy_above_hull_meV_per_atom": 0, "magnetic_order": "none"}, "run_times": {"this_property": ["Our DFT code, r²SCAN single point with Bader charges (8 atoms, 672 k-points): 30 s on 4 vCPUs (AMD EPYC)."]}}